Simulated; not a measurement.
{"material": "GaN with Y on 50% of the cation sites, stress-free", "wanted": "its permittivity, stiffness and piezoelectric constants", "series": ["GaN with 24 X on cation sites, in a cell of 48 formula units, stress-free: the element X changes", "GaN with n Y on cation sites, in a cell of 48 formula units, stress-free: the number n changes"], "method": "Plane-wave PAW DFT in our DFT code, at 0 K, in a neutral periodic cell of 48 formula units, Ga24Y24N48, with a smooth cutoff centred at 570 eV (510 in HSE06). Structures were searched with the learned potential PET-MAD, and relaxed on the forces of r²SCAN+rVV10. The cations are in one fixed quasi-random arrangement. The cell's a and c are relaxed, and it keeps its hexagonal shape. Values in r²SCAN, PBEsol, LDA and HSE06 are each relaxed again in that functional, on its own lattice. Gaps are between the last filled and the first empty level on four k-points that include Γ, after a search for lower electronic states. Optical permittivities and Born charges are by perturbation theory, on k-points that our DFT code refines. The ions' harmonic response, the stiffness and the Berry phases are by finite differences on a shifted 2×2×2 k-mesh, and in HSE06 on those four points.", "definitions": "Permittivities are relative and at fixed strain, stiffnesses are at fixed field, and piezoelectric constants are the proper ones. All are those of one domain, with no part from moving walls, hopping defects or a change of phase. Axis 3 is c, from a cation to the anion that it bonds along c, and the tensors are averaged about it. d33f = e33/C33 and e31f = e31 − e33·C13/C33 are a clamped film's, kt² = e33²/(e33² + ε₀·ε33·C33), and the sound speed is the longitudinal one at open circuit. The effective polar frequency is that at which one vibration with all the Born charges' strength would give the ions' part of the permittivity. The shifts are means along axis 3, for a field or a strain along it, and linearity is tested only there. Coordinations are Hoppe's effective ones.", "known_errors": ["Mean errors of r²SCAN+rVV10 against measurements at room temperature, with marks that were set beforehand: undoped wurtzites' stiffness, 5% on 15 values (mark 10%); undoped wurtzites' piezoelectric constants, 17% on 6 values (mark 20%); undoped wurtzites' static permittivity, 8% on 5 values (mark 15%); d33 in wurtzite alloys other than AlScN, 57% on 4 values (mark 30%), which misses; their gain in d33, 37% on 6 changes with doping (mark 50%); wurtzites' optical permittivity, 12% on 11 values (mark 10%) and 37% on 5 changes with doping (mark 50%), which misses.", "For GaN alone, the sizes were off by these amounts: static permittivity +0 to +1% (2 values); stiffness −2 to +5% (5 values); optical permittivity +1% (1 value).", "Most alloys' measured values are films' or resonators', and laboratories differ by up to about half, so that error may not all be the method's. Strained films, GaN's piezoelectric constants and hosts other than AlN, GaN and ZnO weren't checked against measurements.", "Against denser k-meshes, in three alloys, the semilocal permittivities, stiffnesses and e33 moved by 0.2% at most, and the shears' e by under 2%.", "In 8 polar cells VASP, along our DFT code's patterns of shifts, differed on average by 12.6% in the ions' part of ε33, 1.2% in e33 and 0.3% in C33.", "In 12 nitride alloys, the standard deviation between two or three quasi-random arrangements was 0 to 8% in e33, 1 to 12% in d33f and 0 to 5% in ε33."], "phases": {"wurtzite": {"static_permittivity_33": {"r²SCAN+rVV10": 17.82, "r²SCAN": 17.89, "PBEsol": 18.66, "LDA": 18.2, "HSE06": 17.44}, "static_permittivity_11": {"r²SCAN+rVV10": 13.12, "r²SCAN": 13.5, "PBEsol": 13.54, "LDA": 13.26, "HSE06": 12.57}, "optical_permittivity_33": {"r²SCAN+rVV10": 6.16, "r²SCAN": 6.12, "PBEsol": 6.82, "LDA": 6.74, "HSE06": 5.7}, "optical_permittivity_11": {"r²SCAN+rVV10": 6.08, "r²SCAN": 6.04, "PBEsol": 6.67, "LDA": 6.63, "HSE06": 5.6}, "e33_C_per_m2": {"r²SCAN+rVV10": 2.56, "r²SCAN": 2.48, "PBEsol": 2.6, "LDA": 2.69, "HSE06": 2.53}, "e31_C_per_m2": {"r²SCAN+rVV10": -0.71, "r²SCAN": -0.69, "PBEsol": -0.67, "LDA": -0.71, "HSE06": -0.69}, "e15_C_per_m2": {"r²SCAN+rVV10": -0.18, "r²SCAN": -0.12, "PBEsol": -0.21, "LDA": -0.23, "HSE06": -0.15}, "d33_pm_per_V": {"r²SCAN+rVV10": 39.5, "r²SCAN": 40.9, "PBEsol": 42.9, "LDA": 42.2, "HSE06": 39.5}, "d31_pm_per_V": {"r²SCAN+rVV10": -17.1, "r²SCAN": -18.4, "PBEsol": -18.1, "LDA": -17.9, "HSE06": -17.0}, "d15_pm_per_V": {"r²SCAN+rVV10": -2.8, "r²SCAN": -1.9, "PBEsol": -3.3, "LDA": -3.6, "HSE06": -2.2}, "d33f_pm_per_V": {"r²SCAN+rVV10": 15.62, "r²SCAN": 15.33, "PBEsol": 16.92, "LDA": 16.43, "HSE06": 15.67}, "e31f_C_per_m2": {"r²SCAN+rVV10": -2.5, "r²SCAN": -2.42, "PBEsol": -2.54, "LDA": -2.65, "HSE06": -2.46}, "thickness_coupling_kt2_percent": {"r²SCAN+rVV10": 20.2, "r²SCAN": 19.4, "PBEsol": 21.0, "LDA": 21.5, "HSE06": 20.4}, "C33_GPa": {"r²SCAN+rVV10": 164, "r²SCAN": 162, "PBEsol": 154, "LDA": 164, "HSE06": 161}, "C11_GPa": {"r²SCAN+rVV10": 182, "r²SCAN": 175, "PBEsol": 181, "LDA": 191, "HSE06": 187}, "C12_GPa": {"r²SCAN+rVV10": 122, "r²SCAN": 114, "PBEsol": 119, "LDA": 129, "HSE06": 116}, "C13_GPa": {"r²SCAN+rVV10": 114, "r²SCAN": 113, "PBEsol": 111, "LDA": 118, "HSE06": 113}, "C44_GPa": {"r²SCAN+rVV10": 65, "r²SCAN": 65, "PBEsol": 63, "LDA": 65, "HSE06": 69}, "sound_speed_along_c_km_per_s": {"r²SCAN+rVV10": 6.17, "r²SCAN": 6.12, "PBEsol": 5.99, "LDA": 6.11, "HSE06": 6.14}, "gap_eV": {"r²SCAN+rVV10": 2.19, "r²SCAN": 2.23, "PBEsol": 1.8, "LDA": 1.89, "HSE06": 2.96}, "lattice_constants_A": {"r²SCAN+rVV10": [3.569, 5.198], "r²SCAN": [3.575, 5.221], "PBEsol": [3.563, 5.186], "LDA": [3.535, 5.132], "HSE06": [3.57, 5.212]}, "what_explains_them_in_r²SCAN+rVV10": {"c_over_a": 1.456, "mean_u": 0.4097, "least_and_most_buckling_of_a_column_A": [0.21, 0.7], "volume_per_cation_site_A3": 28.66, "density_g_per_cm3": 5.407, "by_element": {"Ga": {"coordination": 3.8, "bond_A": 1.971, "bader_charge_e": 1.59, "born_charge_11_33_e": [2.72, 2.78], "shift_against_N_pm_per_MV_per_cm": 0.41, "shift_against_N_pm_per_percent_of_strain": 1.07}, "Y": {"coordination": 4.2, "bond_A": 2.267, "bader_charge_e": 1.98, "born_charge_11_33_e": [3.17, 3.49], "shift_against_N_pm_per_MV_per_cm": 0.74, "shift_against_N_pm_per_percent_of_strain": 2.46}, "N": {"coordination": 3.5, "bond_A": 2.071, "bader_charge_e": -1.78, "born_charge_11_33_e": [-2.94, -3.14]}}, "largest_shear_stress_that_the_held_shape_leaves_GPa": 0.6, "effective_polar_frequency_11_33_per_cm": [423, 350], "ions'_part_of_the_permittivity_33": {"linear": 11.66, "between fields of ±1 MV/cm": 11.68}, "with_the_ions_clamped": {"e33_C_per_m2": -0.61, "C33_GPa": 296}, "ions'_part_of_e33_C_per_m2": {"linear": 3.17, "between strains of ±0.5%": 3.17}}}}, "changes": {"from": "GaN, stress-free", "the wurtzite phase's static permittivity along c": {"r²SCAN+rVV10": 7.28, "r²SCAN": 7.26, "PBEsol": 7.47, "LDA": 7.5, "HSE06": 7.16, "methods_agree_on_the_sign": "yes"}, "the wurtzite phase's e33, in C/m²": {"r²SCAN+rVV10": 1.77, "r²SCAN": 1.75, "PBEsol": 1.85, "LDA": 1.88, "HSE06": 1.76, "methods_agree_on_the_sign": "yes"}, "the wurtzite phase's d33 with its plane clamped, in pm/V": {"r²SCAN+rVV10": 13.66, "r²SCAN": 13.51, "PBEsol": 14.96, "LDA": 14.45, "HSE06": 13.75, "methods_agree_on_the_sign": "yes"}, "the wurtzite phase's thickness coupling kt², in %": {"r²SCAN+rVV10": 18.6, "r²SCAN": 18.0, "PBEsol": 19.5, "LDA": 19.8, "HSE06": 18.8, "methods_agree_on_the_sign": "yes"}, "the wurtzite phase's C33, in GPa": {"r²SCAN+rVV10": -240, "r²SCAN": -237, "PBEsol": -228, "LDA": -245, "HSE06": -240, "methods_agree_on_the_sign": "yes"}}, "r²SCAN+rVV10_structure_of_the_wurtzite_phase": {"cell_A": [[10.706, 0.0, 0.0], [0.0, 12.362, 0.0], [0.0, 0.0, 10.395]], "fractional_positions": {"Ga": "0.9947 0.0053 0.9992; 0.1664 0.2383 0.0005; 0.9988 0.0242 0.5059; 0.1302 0.2622 0.5129; 0.9901 0.1759 0.7619; 0.1501 0.4066 0.7629; 0.9880 0.6614 0.2636; 0.9873 0.4827 0.5201; 0.9939 0.6576 0.7484; 0.3413 0.1852 0.2687; 0.5028 0.4090 0.2657; 0.5216 0.2536 0.5151; 0.5234 0.9190 0.2644; 0.5064 0.9692 0.7546; 0.8335 0.2497 0.9991; 0.6767 0.0149 0.5065; 0.8331 0.2497 0.5169; 0.6808 0.1745 0.7552; 0.8309 0.4066 0.7561; 0.6643 0.4877 0.0048; 0.8337 0.9128 0.2745; 0.6838 0.4868 0.5098; 0.8279 0.6900 0.5193; 0.6853 0.6435 0.7682", "Y": "0.9932 0.1625 0.2384; 0.1518 0.4068 0.2347; 0.9845 0.4941 0.9757; 0.1558 0.7532 0.0058; 0.1555 0.9290 0.2430; 0.1404 0.7528 0.4878; 0.1634 0.9309 0.7473; 0.3438 0.0176 0.0124; 0.5068 0.2571 0.9847; 0.3486 0.0127 0.4739; 0.3252 0.1877 0.7197; 0.5135 0.4284 0.7285; 0.3343 0.4874 0.0012; 0.5066 0.7487 0.9630; 0.3380 0.6697 0.2555; 0.3225 0.4777 0.4853; 0.5224 0.7478 0.5215; 0.3152 0.6547 0.7358; 0.6925 0.9980 0.9882; 0.6609 0.1610 0.2517; 0.8232 0.4192 0.2534; 0.8459 0.7564 0.9980; 0.6692 0.6657 0.2351; 0.8411 0.9144 0.7047", "N": "0.9702 0.9915 0.1877; 0.1830 0.2276 0.1909; 0.9887 0.1772 0.4539; 0.1296 0.4071 0.4485; 0.0026 0.0321 0.6923; 0.1300 0.2617 0.6977; 0.9975 0.1683 0.9558; 0.1567 0.3926 0.9596; 0.9878 0.5178 0.1885; 0.1473 0.7458 0.2364; 0.9791 0.6345 0.4548; 0.1501 0.9383 0.4607; 0.9947 0.4917 0.7157; 0.1360 0.7522 0.7064; 0.0010 0.6647 0.9309; 0.1614 0.9364 0.9767; 0.3614 0.0176 0.2374; 0.4884 0.2599 0.2055; 0.3392 0.2017 0.4673; 0.5270 0.4085 0.4656; 0.3480 0.0069 0.6960; 0.5263 0.2486 0.7078; 0.3222 0.1826 0.9343; 0.5137 0.4284 0.9376; 0.3408 0.4859 0.2370; 0.5015 0.7712 0.2008; 0.3324 0.6663 0.4811; 0.5361 0.9250 0.4550; 0.3057 0.4748 0.7095; 0.5202 0.7069 0.7319; 0.3247 0.6621 0.9635; 0.5082 0.9280 0.9284; 0.6792 0.9816 0.2047; 0.8262 0.2526 0.1847; 0.6745 0.1730 0.4651; 0.8346 0.4039 0.4687; 0.6660 0.0195 0.7001; 0.8344 0.2515 0.7056; 0.6870 0.1712 0.9455; 0.8095 0.3999 0.9454; 0.6411 0.4879 0.1916; 0.8498 0.7586 0.2175; 0.6774 0.6379 0.4497; 0.8401 0.9427 0.4644; 0.7014 0.4999 0.6951; 0.8319 0.7234 0.6983; 0.6857 0.6425 0.9630; 0.8655 0.9216 0.9182"}}, "run_times": ["one phase's search with PET-MAD, and its r²SCAN+rVV10 relaxations in our DFT code (96 atoms): 264 s on 4 vCPUs (AMD EPYC).", "one phase's search with PET-MAD, and its r²SCAN+rVV10 relaxations in our DFT code (96 atoms): 200 s on 8 vCPUs (AMD EPYC).", "r²SCAN+rVV10 relaxations and responses to fields and strains, for 1 phase, in our DFT code (96 atoms): 170 s on one H200.", "the phases relaxed again in r²SCAN, in our DFT code, with steps from PET-MAD (96 atoms): 58 s on 4 vCPUs (AMD EPYC).", "r²SCAN relaxations and responses to fields and strains, for 1 phase, in our DFT code (96 atoms): 101 s on one H200.", "the phases relaxed again in PBEsol, in our DFT code, with steps from PET-MAD (96 atoms): 61 s on 4 vCPUs (AMD EPYC).", "PBEsol relaxations and responses to fields and strains, for 1 phase, in our DFT code (96 atoms): 94 s on one H200.", "the phases relaxed again in LDA, in our DFT code, with steps from PET-MAD (96 atoms): 73 s on 4 vCPUs (AMD EPYC).", "LDA relaxations and responses to fields and strains, for 1 phase, in our DFT code (96 atoms): 74 s on one H200.", "HSE06 relaxations and responses to fields and strains, for 1 phase, in our DFT code (96 atoms): 288 s on one H200."]}